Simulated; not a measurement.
{"formula": "Sc3PtGa2AlGe2", "space_group": "Amm2", "property": "relaxed structure and formation energy", "method": {"name": "r²SCAN", "program": "dft", "known_error": "On alloys and other crystals with few anions or none in our tests, it missed measured formation enthalpies by 0.05 eV per atom and volumes by 1.5% on average. Its competing phases and elements may have used any of our builds. Put on one zero, their energies agreed within 0.13 meV per atom in nine of ten, but about one magnetic run in fifty ended in another state."}, "notes": ["A learned potential took the relaxation's first steps, and DFT finished it. No distortion of lower symmetry was looked for, except any that an order of spins or orbitals brings, so the crystal may be unstable against one.", "The values with spin–orbit coupling rest on a further run, with no atom moved. All the others leave it out.", "The hull is built from a list of measured and predicted phases of these elements, in the same method. Most of those were relaxed by a learned potential and then loosely by DFT, which in a few left the potential's cell as it was.", "In our tests the cohesive energies of 22 transition metals missed by 0.4 eV per atom on average, and a compound carries its elements' errors in proportion.", "The states at the Fermi level are averaged over about 0.1 eV.", "A label such as Sc1 counts that element's sites, in the structure's order.", "Our list of phases has no other structure of this formula, so none was compared."], "structure": {"cell": {"a": 4.053, "b": 11.71, "c": 6.615}, "sites": [["Sc", "2a", 0, 0, 0], ["Sc", "4d", 0, 0.2091, 0.3799], ["Pt", "2a", 0, 0, 0.5795], ["Ga", "4e", 0.5, 0.1233, 0.7025], ["Al", "2b", 0.5, 0, 0.3482], ["Ge", "4e", 0.5, 0.1636, 0.0873]], "relaxed_in": "r²SCAN", "before_relaxation": {"source": "a calculated one from the Open Quantum Materials Database", "space_group": "Amm2", "cell": {"a": 4.069, "b": 11.784, "c": 6.669}, "sites": [["Sc", "2a", 0, 0, 0], ["Sc", "4d", 0, 0.2089, 0.3792], ["Pt", "2a", 0, 0, 0.5791], ["Ga", "4e", 0.5, 0.123, 0.7054], ["Al", "2b", 0.5, 0, 0.3469], ["Ge", "4e", 0.5, 0.164, 0.0881]]}}, "values": {"formation_energy_eV_per_atom": -0.881, "energy_above_hull_meV_per_atom": 10, "cohesive_energy_eV_per_atom": 4.75, "band_gap_eV": 0.0, "states_at_fermi_level_per_eV_per_atom": 0.44, "unenhanced_sommerfeld_coefficient_mJ_per_K2_per_mol_of_atoms": 1.04, "density_g_per_cm3": 6.79, "volume_Å3_per_atom": 17.44, "magnetic_order": "none", "formation_energy_with_spin_orbit_eV_per_atom": -0.878, "band_gap_with_spin_orbit_eV": 0.0, "states_at_fermi_level_with_spin_orbit_per_eV_per_atom": 0.45, "dimensions_of_bonding": 3, "is_polar": true, "nearest_neighbours_Å": {"Pt–Al": 2.54, "Al–Ge": 2.58, "Ga–Ge": 2.59, "Sc–Pt": 2.78}, "neighbours": {"Sc1": "1 Pt at 2.78 Å, 4 Ge at 2.85 Å, 2 Al at 3.07 Å, 4 Ga at 3.17 Å and 4 Sc (2 at 3.50 and 2 at 3.51 Å)", "Sc2": "1 Pt at 2.78 Å, 4 Ge (2 at 2.85 and 2 at 2.87 Å), 4 Ga (2 at 3.06 and 2 at 3.11 Å), 2 Al at 3.19 Å and 4 Sc (2 at 3.44, 1 at 3.50 and 1 at 3.51 Å)", "Pt": "2 Al at 2.54 Å, 4 Ga at 2.62 Å and 3 Sc at 2.78 Å", "Ga": "2 Ge at 2.59 and 2.61 Å, 2 Pt at 2.62 Å, 1 Al at 2.75 Å, 1 Ga at 2.89 Å and 6 Sc (2 at 3.06, 2 at 3.11 and 2 at 3.17 Å)", "Al": "2 Pt at 2.54 Å, 2 Ge at 2.58 Å, 2 Ga at 2.75 Å and 6 Sc (2 at 3.07 and 4 at 3.19 Å)", "Ge": "1 Al at 2.58 Å, 2 Ga at 2.59 and 2.61 Å and 6 Sc (4 at 2.85 and 2 at 2.87 Å)"}, "shortest_distances_of_other_pairs_Å": {"Ge–Ge": 3.83}, "lowest_mixture_of_other_formulas": [{"formula": "ScGe", "space_group": "Cmcm", "share_of_atoms": 0.42, "formation_energy_eV_per_atom": -0.895, "structure_is_from": "the Materials Project"}, {"formula": "Sc3PtGa5", "space_group": "P-62m", "share_of_atoms": 0.333, "formation_energy_eV_per_atom": -0.868, "structure_is_by_analogy": true}, {"formula": "Pt2Al3", "space_group": "P-3m1", "share_of_atoms": 0.185, "formation_energy_eV_per_atom": -1.083, "structure_is_from": "the Materials Project"}, {"formula": "ScGa3", "space_group": "Pm-3m", "share_of_atoms": 0.049, "formation_energy_eV_per_atom": -0.513, "structure_is_from": "the Materials Project"}, {"formula": "Ge", "share_of_atoms": 0.012}], "energy_above_that_mixture_meV_per_atom": 10}, "notes_on_the_results": {"notes": ["The formation energy is relative to hcp Sc (ferromagnetic in r²SCAN, unlike the real metal; the moments lower that metal by about 40 meV per Sc atom), fcc Pt, α-Ga, fcc Al and diamond Ge.", "No lower state came from starting with parallel or opposed spins."]}, "run_times": {"relaxation_and_ground_state": ["The learned potential PET-MAD, first guess at the structure, which DFT may not use (9 atoms): 12 s on 4 vCPUs (AMD EPYC).", "r²SCAN single point, 9 runs (9 atoms): from 13 s (270 k-points, light settings) to 30 s (224 k-points, spin-polarised, light settings) on 4 vCPUs (AMD EPYC), summing to 3.2 min.", "r²SCAN single point, 4 runs (spin-polarised, light settings): from 12 s (9 atoms, 224 k-points) to 18 s (18 atoms, 135 k-points) on 16 vCPUs (AMD EPYC), summing to 64 s.", "r²SCAN relaxation (9 atoms, 240 k-points, 5 steps): 14 s on 16 vCPUs (AMD EPYC).", "r²SCAN single point with band energies (9 atoms, 288 k-points, bands at 237 k-points): 13 s on 16 vCPUs (AMD EPYC).", "r²SCAN single point with density of states (9 atoms, 175 k-points, 1,400-point k-mesh for the density of states): 11 s on 16 vCPUs (AMD EPYC).", "r²SCAN+SOC single point with density of states (9 atoms, 175 k-points, 1,400-point k-mesh for the density of states): 43 s on 16 vCPUs (AMD EPYC).", "Together these used 52 vCPU-minutes."]}}